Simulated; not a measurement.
{"series": "OH, at the dangling bond that H106 leaves in a stack of SiO₂ on Si(001) (model 3), and in stacks of the same bonding, by the channel's share of Ge", "what_changes": "the channel's share of Ge", "about": "These values are gathered from the members' own records, and the series may have further members that aren't given here. A pair of members is compared in the methods that have both. The methods disagree on it if two put it in opposite orders, each by more than any stated margin, and it's otherwise too close to tell if one is within that margin. Signs are counted likewise. A percentage is null where the mean size is within the margin. Agreement between methods doesn't show that they're right.", "quantities": [{"quantity": "the binding energy against the free atoms or radicals, in eV, with the Fermi level at mid-gap in the material that each member names", "methods_and_checks": [{"for": ["0%: a dangling bond on Si, backed by three Si (a centre of the Pb family), with Si"], "about": "Plane-wave PAW DFT, with waves that fade out about a cutoff of 510 eV and end at 561, the one k-point (¼, ¼, ¼) and 0.01 eV of Gaussian smearing. The meta-GGA r²SCAN and the screened hybrid HSE06 each relaxed all the atoms, at a fixed lattice. The learned potential PET-MAD proposed the forms. Each defect is in its lowest held charge, and a group such as OH is whole unless a note says otherwise. A layer's band edges are calculated apart, in the same functional on a k-mesh, and lined up by the potential at its inner atoms. They are the bulk material's, and lack a thin layer's confinement, though a monolayer's are those of the lone sheet. A crystal's have r²SCAN's shift from spin–orbit coupling, which nothing else has, and a glass's lie in the tails of its bands. Against 10 measured activation energies of H₂'s reaction with dangling bonds and of the H's loss, with zero-point terms, HSE06 was 0.35 eV off on average (16% of their size). That missed our marks, but beat predicting no change between like cases. The others' mean misses were: HISS 0.36 eV (17%), r²SCAN 0.39 eV (18%). At the Si and Ge of a channel, its barriers counted from H₂ in the gas were on average 0.33 eV too low (21%), and its energies to free an H atom 0.48 eV too high (18%). Some of the measured barriers count from H₂ dissolved in the oxide, which could move that first error by 0.1 eV (6%) either way. Those are all in Si, SiGe, SiC or SiO₂, and no other material's, passivant's or step's energy was checked. r²SCAN's anharmonic X–H stretches were on average 2.6% from 12 measured ones, some of them on free surfaces. That failed our check, as it did no better between like cases than predicting no change. Against 10 measured levels of dangling bonds at Si and SiC under SiO₂, HSE06 was 0.58 eV off on average (28% of the gap). That failed our check, as it did no better between like cases than predicting no change. On Si its +1/0 levels were on average 0.31 eV too low (28%), and its 0/−1 levels 0.13 eV too high (12%). On SiC those of a C adatom over a second-layer C, which may not be the measured centre, were 2.01 eV too high (62%). Against 46 measured levels of main-group defects in bulk crystals, placed in the middle of such stacks' channels, HSE06 gave a value for 43, and was 0.13 eV off on average (7% of the gap). That missed our marks, but beat predicting no change between like cases. Against 24 measured levels of transition metals placed likewise, HSE06 was 0.18 eV off on average (13% of the gap). That passed our check. Against 9 measured levels in insulators, which are less surely assigned, HSE06 gave a value for 7, and was 0.54 eV off on average (8% of the insulator's calculated gap), mostly too low. That missed our marks, but beat predicting no change between like cases. Against 36 measured valence offsets at insulators, HSE06 was 0.73 eV off on average (36% of their size), mostly too low. That missed our marks, but beat predicting no change between like cases. HSE06's isotropic hyperfine couplings were a median of 22% from 9 measured ones. That missed our marks, but beat predicting no change between like cases. For SiO₂ on Si(001) (model 3), the HSE06 barrier for holes from Si into amorphous SiO₂, as a mean over its interfaces, is 0.69 eV (15%) under the median of 4 laboratories' measurements. For SiO₂ on Si(001) (model 3), the HSE06 barrier for electrons from the valence edge of Si into amorphous SiO₂, as a mean over its interfaces, is 0.55 eV (13%) under the median of 2 laboratories' measurements. On SiO₂ on Si(001) (model 3): The disorder of so small a cell leaves a built-in field of about 0.5 V/nm in the film, in HSE06, which shifts its levels with depth."}, {"for": ["25%: a dangling bond on Si, backed by two Si and one Ge (a centre of the Pb family), with Si₀.₇₅Ge₀.₂₅"], "about": "Plane-wave PAW DFT, with waves that fade out about a cutoff of 510 eV and end at 561, the one k-point (¼, ¼, ¼) and 0.01 eV of Gaussian smearing. The meta-GGA r²SCAN and the screened hybrid HSE06 each relaxed all the atoms, at a fixed lattice. The learned potential PET-MAD proposed the forms. Each defect is in its lowest held charge, and a group such as OH is whole unless a note says otherwise. A layer's band edges are calculated apart, in the same functional on a k-mesh, and lined up by the potential at its inner atoms. They are the bulk material's, and lack a thin layer's confinement, though a monolayer's are those of the lone sheet. A crystal's have r²SCAN's shift from spin–orbit coupling, which nothing else has, and a glass's lie in the tails of its bands. Against 10 measured activation energies of H₂'s reaction with dangling bonds and of the H's loss, with zero-point terms, HSE06 was 0.35 eV off on average (16% of their size). That missed our marks, but beat predicting no change between like cases. The others' mean misses were: HISS 0.36 eV (17%), r²SCAN 0.39 eV (18%). At the Si and Ge of a channel, its barriers counted from H₂ in the gas were on average 0.33 eV too low (21%), and its energies to free an H atom 0.48 eV too high (18%). Some of the measured barriers count from H₂ dissolved in the oxide, which could move that first error by 0.1 eV (6%) either way. Those are all in Si, SiGe, SiC or SiO₂, and no other material's, passivant's or step's energy was checked. r²SCAN's anharmonic X–H stretches were on average 2.6% from 12 measured ones, some of them on free surfaces. That failed our check, as it did no better between like cases than predicting no change. Against 10 measured levels of dangling bonds at Si and SiC under SiO₂, HSE06 was 0.58 eV off on average (28% of the gap). That failed our check, as it did no better between like cases than predicting no change. On Si its +1/0 levels were on average 0.31 eV too low (28%), and its 0/−1 levels 0.13 eV too high (12%). On SiC those of a C adatom over a second-layer C, which may not be the measured centre, were 2.01 eV too high (62%). Against 46 measured levels of main-group defects in bulk crystals, placed in the middle of such stacks' channels, HSE06 gave a value for 43, and was 0.13 eV off on average (7% of the gap). That missed our marks, but beat predicting no change between like cases. Against 24 measured levels of transition metals placed likewise, HSE06 was 0.18 eV off on average (13% of the gap). That passed our check. Against 9 measured levels in insulators, which are less surely assigned, HSE06 gave a value for 7, and was 0.54 eV off on average (8% of the insulator's calculated gap), mostly too low. That missed our marks, but beat predicting no change between like cases. Against 36 measured valence offsets at insulators, HSE06 was 0.73 eV off on average (36% of their size), mostly too low. That missed our marks, but beat predicting no change between like cases. HSE06's isotropic hyperfine couplings were a median of 22% from 9 measured ones. That missed our marks, but beat predicting no change between like cases. On SiO₂ on strained Si₀.₇₅Ge₀.₂₅(001): The disorder of so small a cell leaves a built-in field of about 0.5 V/nm in the film, in HSE06, which shifts its levels with depth. The alloy's order has two planes of pure Si and two of half Ge in turn, which a trend with depth will follow. The three planes beside interface 2 have no Ge."}, {"for": ["50%: a dangling bond on Si, backed by two Si and one Ge (a centre of the Pb family), with Si₀.₅Ge₀.₅"], "about": "Plane-wave PAW DFT, with waves that fade out about a cutoff of 510 eV and end at 561, the one k-point (¼, ¼, ¼) and 0.01 eV of Gaussian smearing. The meta-GGA r²SCAN and the screened hybrid HSE06 each relaxed all the atoms, at a fixed lattice. The learned potential PET-MAD proposed the forms. Each defect is in its lowest held charge, and a group such as OH is whole unless a note says otherwise. A layer's band edges are calculated apart, in the same functional on a k-mesh, and lined up by the potential at its inner atoms. They are the bulk material's, and lack a thin layer's confinement, though a monolayer's are those of the lone sheet. A crystal's have r²SCAN's shift from spin–orbit coupling, which nothing else has, and a glass's lie in the tails of its bands. Against 10 measured activation energies of H₂'s reaction with dangling bonds and of the H's loss, with zero-point terms, HSE06 was 0.35 eV off on average (16% of their size). That missed our marks, but beat predicting no change between like cases. The others' mean misses were: HISS 0.36 eV (17%), r²SCAN 0.39 eV (18%). At the Si and Ge of a channel, its barriers counted from H₂ in the gas were on average 0.33 eV too low (21%), and its energies to free an H atom 0.48 eV too high (18%). Some of the measured barriers count from H₂ dissolved in the oxide, which could move that first error by 0.1 eV (6%) either way. Those are all in Si, SiGe, SiC or SiO₂, and no other material's, passivant's or step's energy was checked. r²SCAN's anharmonic X–H stretches were on average 2.6% from 12 measured ones, some of them on free surfaces. That failed our check, as it did no better between like cases than predicting no change. Against 10 measured levels of dangling bonds at Si and SiC under SiO₂, HSE06 was 0.58 eV off on average (28% of the gap). That failed our check, as it did no better between like cases than predicting no change. On Si its +1/0 levels were on average 0.31 eV too low (28%), and its 0/−1 levels 0.13 eV too high (12%). On SiC those of a C adatom over a second-layer C, which may not be the measured centre, were 2.01 eV too high (62%). Against 46 measured levels of main-group defects in bulk crystals, placed in the middle of such stacks' channels, HSE06 gave a value for 43, and was 0.13 eV off on average (7% of the gap). That missed our marks, but beat predicting no change between like cases. Against 24 measured levels of transition metals placed likewise, HSE06 was 0.18 eV off on average (13% of the gap). That passed our check. Against 9 measured levels in insulators, which are less surely assigned, HSE06 gave a value for 7, and was 0.54 eV off on average (8% of the insulator's calculated gap), mostly too low. That missed our marks, but beat predicting no change between like cases. Against 36 measured valence offsets at insulators, HSE06 was 0.73 eV off on average (36% of their size), mostly too low. That missed our marks, but beat predicting no change between like cases. HSE06's isotropic hyperfine couplings were a median of 22% from 9 measured ones. That missed our marks, but beat predicting no change between like cases. For SiO₂ on strained Si₀.₅Ge₀.₅(001), the HSE06 barrier for electrons from Si₀.₅Ge₀.₅ into amorphous SiO₂, as a mean over its interfaces, is 0.70 eV (23%) under one laboratory's measurement. On SiO₂ on strained Si₀.₅Ge₀.₅(001): The disorder of so small a cell leaves a built-in field of about 0.5 V/nm in the film, in HSE06, which shifts its levels with depth."}], "members": [{"member": "0%: a dangling bond on Si, backed by three Si (a centre of the Pb family), with Si", "note": "The stack was built round an H atom at this site, so a larger passivant may have less room than one that was there as the insulator grew. In HSE06 the passivant isn't only a cap, as it also bonds to other atoms: in charge +2 and +1, Si97. Such a charge's energies aren't those of one bond. With the passivant: In HSE06 these atoms have left their sites in the clean stack, by up to 1.7 Å: in charge 0, O107. The energies and levels of such a charge include that rearrangement. With the passivant: In HSE06's charge +2 and +1 the defect's rebonding has left Si102 short of a bond, about 6 Å away and 1.0 Å into the Si from interface 1, Si(001) under SiO₂. In charge +1 an unpaired electron is centred there. A carrier on such an atom counts as staying at the defect, but the place given and the model of the images don't follow it there. ", "HSE06": 5.17, "HISS": 5.28, "r²SCAN": 5.25}, {"member": "25%: a dangling bond on Si, backed by two Si and one Ge (a centre of the Pb family), with Si₀.₇₅Ge₀.₂₅", "note": "The stack was built round an H atom at this site, so a larger passivant may have less room than one that was there as the insulator grew. With the passivant: In HSE06 these atoms have left their sites in the clean stack, by up to 2.7 Å: in charge 0, O107. The energies and levels of such a charge include that rearrangement. ", "HSE06": 4.91, "HISS": 5.05, "r²SCAN": 5.0}, {"member": "50%: a dangling bond on Si, backed by two Si and one Ge (a centre of the Pb family), with Si₀.₅Ge₀.₅", "note": "At mid-gap HSE06 has the charge −1 when bare, and 0 with the passivant. The stack was built round an H atom at this site, so a larger passivant may have less room than one that was there as the insulator grew. With the passivant: In HSE06 these atoms have left their sites in the clean stack, by up to 2.8 Å: in charge 0, O107. The energies and levels of such a charge include that rearrangement.", "HSE06": 4.77, "HISS": 4.98, "r²SCAN": 4.82}], "agreement": {"margin": 0.05, "all methods": {"on_each_member's_sign": {"agree": 3, "disagree": 0}, "on_each_pair's_order": {"agree": 3, "disagree": 0}}, "HISS against HSE06": {"on_each_member's_sign": {"agree": 3, "disagree": 0}, "on_each_pair's_order": {"agree": 3, "disagree": 0}, "mean_difference": 0.153, "mean_absolute_difference_as_percent_of_the_mean_size": 3.1, "mean_absolute_difference_in_changes_between_members_as_percent_of_their_mean_size": 25.0}, "r²SCAN against HSE06": {"on_each_member's_sign": {"agree": 3, "disagree": 0}, "on_each_pair's_order": {"agree": 3, "disagree": 0}, "mean_difference": 0.0733, "mean_absolute_difference_as_percent_of_the_mean_size": 1.5, "mean_absolute_difference_in_changes_between_members_as_percent_of_their_mean_size": 10.0}}}, {"quantity": "the energy that passivation takes up, in eV, with atoms exchanged with their elements and the Fermi level at mid-gap in the material that each member names", "methods_and_checks": [{"for": ["0%: a dangling bond on Si, backed by three Si (a centre of the Pb family), with Si"], "about": "Plane-wave PAW DFT, with waves that fade out about a cutoff of 510 eV and end at 561, the one k-point (¼, ¼, ¼) and 0.01 eV of Gaussian smearing. The meta-GGA r²SCAN and the screened hybrid HSE06 each relaxed all the atoms, at a fixed lattice. The learned potential PET-MAD proposed the forms. Each defect is in its lowest held charge, and a group such as OH is whole unless a note says otherwise. A layer's band edges are calculated apart, in the same functional on a k-mesh, and lined up by the potential at its inner atoms. They are the bulk material's, and lack a thin layer's confinement, though a monolayer's are those of the lone sheet. A crystal's have r²SCAN's shift from spin–orbit coupling, which nothing else has, and a glass's lie in the tails of its bands. Against 10 measured activation energies of H₂'s reaction with dangling bonds and of the H's loss, with zero-point terms, HSE06 was 0.35 eV off on average (16% of their size). That missed our marks, but beat predicting no change between like cases. The others' mean misses were: HISS 0.36 eV (17%), r²SCAN 0.39 eV (18%). At the Si and Ge of a channel, its barriers counted from H₂ in the gas were on average 0.33 eV too low (21%), and its energies to free an H atom 0.48 eV too high (18%). Some of the measured barriers count from H₂ dissolved in the oxide, which could move that first error by 0.1 eV (6%) either way. Those are all in Si, SiGe, SiC or SiO₂, and no other material's, passivant's or step's energy was checked. r²SCAN's anharmonic X–H stretches were on average 2.6% from 12 measured ones, some of them on free surfaces. That failed our check, as it did no better between like cases than predicting no change. Against 10 measured levels of dangling bonds at Si and SiC under SiO₂, HSE06 was 0.58 eV off on average (28% of the gap). That failed our check, as it did no better between like cases than predicting no change. On Si its +1/0 levels were on average 0.31 eV too low (28%), and its 0/−1 levels 0.13 eV too high (12%). On SiC those of a C adatom over a second-layer C, which may not be the measured centre, were 2.01 eV too high (62%). Against 46 measured levels of main-group defects in bulk crystals, placed in the middle of such stacks' channels, HSE06 gave a value for 43, and was 0.13 eV off on average (7% of the gap). That missed our marks, but beat predicting no change between like cases. Against 24 measured levels of transition metals placed likewise, HSE06 was 0.18 eV off on average (13% of the gap). That passed our check. Against 9 measured levels in insulators, which are less surely assigned, HSE06 gave a value for 7, and was 0.54 eV off on average (8% of the insulator's calculated gap), mostly too low. That missed our marks, but beat predicting no change between like cases. Against 36 measured valence offsets at insulators, HSE06 was 0.73 eV off on average (36% of their size), mostly too low. That missed our marks, but beat predicting no change between like cases. HSE06's isotropic hyperfine couplings were a median of 22% from 9 measured ones. That missed our marks, but beat predicting no change between like cases. For SiO₂ on Si(001) (model 3), the HSE06 barrier for holes from Si into amorphous SiO₂, as a mean over its interfaces, is 0.69 eV (15%) under the median of 4 laboratories' measurements. For SiO₂ on Si(001) (model 3), the HSE06 barrier for electrons from the valence edge of Si into amorphous SiO₂, as a mean over its interfaces, is 0.55 eV (13%) under the median of 2 laboratories' measurements. On SiO₂ on Si(001) (model 3): The disorder of so small a cell leaves a built-in field of about 0.5 V/nm in the film, in HSE06, which shifts its levels with depth."}, {"for": ["25%: a dangling bond on Si, backed by two Si and one Ge (a centre of the Pb family), with Si₀.₇₅Ge₀.₂₅"], "about": "Plane-wave PAW DFT, with waves that fade out about a cutoff of 510 eV and end at 561, the one k-point (¼, ¼, ¼) and 0.01 eV of Gaussian smearing. The meta-GGA r²SCAN and the screened hybrid HSE06 each relaxed all the atoms, at a fixed lattice. The learned potential PET-MAD proposed the forms. Each defect is in its lowest held charge, and a group such as OH is whole unless a note says otherwise. A layer's band edges are calculated apart, in the same functional on a k-mesh, and lined up by the potential at its inner atoms. They are the bulk material's, and lack a thin layer's confinement, though a monolayer's are those of the lone sheet. A crystal's have r²SCAN's shift from spin–orbit coupling, which nothing else has, and a glass's lie in the tails of its bands. Against 10 measured activation energies of H₂'s reaction with dangling bonds and of the H's loss, with zero-point terms, HSE06 was 0.35 eV off on average (16% of their size). That missed our marks, but beat predicting no change between like cases. The others' mean misses were: HISS 0.36 eV (17%), r²SCAN 0.39 eV (18%). At the Si and Ge of a channel, its barriers counted from H₂ in the gas were on average 0.33 eV too low (21%), and its energies to free an H atom 0.48 eV too high (18%). Some of the measured barriers count from H₂ dissolved in the oxide, which could move that first error by 0.1 eV (6%) either way. Those are all in Si, SiGe, SiC or SiO₂, and no other material's, passivant's or step's energy was checked. r²SCAN's anharmonic X–H stretches were on average 2.6% from 12 measured ones, some of them on free surfaces. That failed our check, as it did no better between like cases than predicting no change. Against 10 measured levels of dangling bonds at Si and SiC under SiO₂, HSE06 was 0.58 eV off on average (28% of the gap). That failed our check, as it did no better between like cases than predicting no change. On Si its +1/0 levels were on average 0.31 eV too low (28%), and its 0/−1 levels 0.13 eV too high (12%). On SiC those of a C adatom over a second-layer C, which may not be the measured centre, were 2.01 eV too high (62%). Against 46 measured levels of main-group defects in bulk crystals, placed in the middle of such stacks' channels, HSE06 gave a value for 43, and was 0.13 eV off on average (7% of the gap). That missed our marks, but beat predicting no change between like cases. Against 24 measured levels of transition metals placed likewise, HSE06 was 0.18 eV off on average (13% of the gap). That passed our check. Against 9 measured levels in insulators, which are less surely assigned, HSE06 gave a value for 7, and was 0.54 eV off on average (8% of the insulator's calculated gap), mostly too low. That missed our marks, but beat predicting no change between like cases. Against 36 measured valence offsets at insulators, HSE06 was 0.73 eV off on average (36% of their size), mostly too low. That missed our marks, but beat predicting no change between like cases. HSE06's isotropic hyperfine couplings were a median of 22% from 9 measured ones. That missed our marks, but beat predicting no change between like cases. On SiO₂ on strained Si₀.₇₅Ge₀.₂₅(001): The disorder of so small a cell leaves a built-in field of about 0.5 V/nm in the film, in HSE06, which shifts its levels with depth. The alloy's order has two planes of pure Si and two of half Ge in turn, which a trend with depth will follow. The three planes beside interface 2 have no Ge."}, {"for": ["50%: a dangling bond on Si, backed by two Si and one Ge (a centre of the Pb family), with Si₀.₅Ge₀.₅"], "about": "Plane-wave PAW DFT, with waves that fade out about a cutoff of 510 eV and end at 561, the one k-point (¼, ¼, ¼) and 0.01 eV of Gaussian smearing. The meta-GGA r²SCAN and the screened hybrid HSE06 each relaxed all the atoms, at a fixed lattice. The learned potential PET-MAD proposed the forms. Each defect is in its lowest held charge, and a group such as OH is whole unless a note says otherwise. A layer's band edges are calculated apart, in the same functional on a k-mesh, and lined up by the potential at its inner atoms. They are the bulk material's, and lack a thin layer's confinement, though a monolayer's are those of the lone sheet. A crystal's have r²SCAN's shift from spin–orbit coupling, which nothing else has, and a glass's lie in the tails of its bands. Against 10 measured activation energies of H₂'s reaction with dangling bonds and of the H's loss, with zero-point terms, HSE06 was 0.35 eV off on average (16% of their size). That missed our marks, but beat predicting no change between like cases. The others' mean misses were: HISS 0.36 eV (17%), r²SCAN 0.39 eV (18%). At the Si and Ge of a channel, its barriers counted from H₂ in the gas were on average 0.33 eV too low (21%), and its energies to free an H atom 0.48 eV too high (18%). Some of the measured barriers count from H₂ dissolved in the oxide, which could move that first error by 0.1 eV (6%) either way. Those are all in Si, SiGe, SiC or SiO₂, and no other material's, passivant's or step's energy was checked. r²SCAN's anharmonic X–H stretches were on average 2.6% from 12 measured ones, some of them on free surfaces. That failed our check, as it did no better between like cases than predicting no change. Against 10 measured levels of dangling bonds at Si and SiC under SiO₂, HSE06 was 0.58 eV off on average (28% of the gap). That failed our check, as it did no better between like cases than predicting no change. On Si its +1/0 levels were on average 0.31 eV too low (28%), and its 0/−1 levels 0.13 eV too high (12%). On SiC those of a C adatom over a second-layer C, which may not be the measured centre, were 2.01 eV too high (62%). Against 46 measured levels of main-group defects in bulk crystals, placed in the middle of such stacks' channels, HSE06 gave a value for 43, and was 0.13 eV off on average (7% of the gap). That missed our marks, but beat predicting no change between like cases. Against 24 measured levels of transition metals placed likewise, HSE06 was 0.18 eV off on average (13% of the gap). That passed our check. Against 9 measured levels in insulators, which are less surely assigned, HSE06 gave a value for 7, and was 0.54 eV off on average (8% of the insulator's calculated gap), mostly too low. That missed our marks, but beat predicting no change between like cases. Against 36 measured valence offsets at insulators, HSE06 was 0.73 eV off on average (36% of their size), mostly too low. That missed our marks, but beat predicting no change between like cases. HSE06's isotropic hyperfine couplings were a median of 22% from 9 measured ones. That missed our marks, but beat predicting no change between like cases. For SiO₂ on strained Si₀.₅Ge₀.₅(001), the HSE06 barrier for electrons from Si₀.₅Ge₀.₅ into amorphous SiO₂, as a mean over its interfaces, is 0.70 eV (23%) under one laboratory's measurement. On SiO₂ on strained Si₀.₅Ge₀.₅(001): The disorder of so small a cell leaves a built-in field of about 0.5 V/nm in the film, in HSE06, which shifts its levels with depth."}], "members": [{"member": "0%: a dangling bond on Si, backed by three Si (a centre of the Pb family), with Si", "note": "The stack was built round an H atom at this site, so a larger passivant may have less room than one that was there as the insulator grew. In HSE06 the passivant isn't only a cap, as it also bonds to other atoms: in charge +2 and +1, Si97. Such a charge's energies aren't those of one bond. With the passivant: In HSE06 these atoms have left their sites in the clean stack, by up to 1.7 Å: in charge 0, O107. The energies and levels of such a charge include that rearrangement. With the passivant: In HSE06's charge +2 and +1 the defect's rebonding has left Si102 short of a bond, about 6 Å away and 1.0 Å into the Si from interface 1, Si(001) under SiO₂. In charge +1 an unpaired electron is centred there. A carrier on such an atom counts as staying at the defect, but the place given and the model of the images don't follow it there. ", "HSE06": -4.78, "HISS": -5.05, "r²SCAN": -4.8}, {"member": "25%: a dangling bond on Si, backed by two Si and one Ge (a centre of the Pb family), with Si₀.₇₅Ge₀.₂₅", "note": "The stack was built round an H atom at this site, so a larger passivant may have less room than one that was there as the insulator grew. With the passivant: In HSE06 these atoms have left their sites in the clean stack, by up to 2.7 Å: in charge 0, O107. The energies and levels of such a charge include that rearrangement. ", "HSE06": -4.52, "HISS": -4.82, "r²SCAN": -4.55}, {"member": "50%: a dangling bond on Si, backed by two Si and one Ge (a centre of the Pb family), with Si₀.₅Ge₀.₅", "note": "At mid-gap HSE06 has the charge −1 when bare, and 0 with the passivant. The stack was built round an H atom at this site, so a larger passivant may have less room than one that was there as the insulator grew. With the passivant: In HSE06 these atoms have left their sites in the clean stack, by up to 2.8 Å: in charge 0, O107. The energies and levels of such a charge include that rearrangement.", "HSE06": -4.38, "HISS": -4.75, "r²SCAN": -4.37}], "agreement": {"margin": 0.05, "all methods": {"on_each_member's_sign": {"agree": 3, "disagree": 0}, "on_each_pair's_order": {"agree": 3, "disagree": 0}}, "HISS against HSE06": {"on_each_member's_sign": {"agree": 3, "disagree": 0}, "on_each_pair's_order": {"agree": 3, "disagree": 0}, "mean_difference": -0.313, "mean_absolute_difference_as_percent_of_the_mean_size": 6.9, "mean_absolute_difference_in_changes_between_members_as_percent_of_their_mean_size": 25.0}, "r²SCAN against HSE06": {"on_each_member's_sign": {"agree": 3, "disagree": 0}, "on_each_pair's_order": {"agree": 3, "disagree": 0}, "mean_difference": -0.0133, "mean_absolute_difference_as_percent_of_the_mean_size": 0.4, "mean_absolute_difference_in_changes_between_members_as_percent_of_their_mean_size": 10.0}}}]}